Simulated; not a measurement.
{"formula": "SrAgSb", "space_group": "P2_1/m", "property": "Bader charges", "method": {"name": "r²SCAN+rVV10, with Bader's analysis of the density", "program": "our DFT code", "known_error": "In our tests on over 100 crystals, our DFT code's and VASP's mean charges of an element differed by 0.01 e in the median, and by about 0.3 e at most, in perchlorates, where our DFT code's match a calculation with all the electrons."}, "notes": ["Sites are numbered by element in the order of the structure's list, and are given only where an element's atoms differ by 0.05 e or more.", "A Bader charge is not an oxidation state: in a salt it's usually smaller, and in an alloy it also counts how the atoms share the space.", "Our own script averages the atoms' charges, and gives any maximum of the density on a bond between two like atoms of a non-metal or metalloid to those atoms.", "The values leave out spin–orbit coupling.", "The remaining notes are on the crystal's structure and ground state.", "The ground state's band edges weren't searched for again with spin–orbit coupling, so its gap with that may be too wide. The ground state's two gaps alone don't show whether spin–orbit coupling has inverted the bands.", "With spin–orbit coupling a gap in r²SCAN+rVV10 is usually too narrow, unless the bands are inverted, so it needn't be nearer the real one than the gap without."], "caution": "The crystal's structure or ground state is in some doubt; see the notes after the results.", "structure": {"cell": {"a": 7.74, "b": 4.768, "c": 13.106, "beta": 89.83}, "sites": [["Sr", "2e", 0.003, 0.25, 0.1915], ["Sr", "2e", 0.5049, 0.25, 0.1305], ["Sr", "2e", 0.6706, 0.25, 0.4275], ["Ag", "2e", 0.0071, 0.25, 0.5959], ["Ag", "2e", 0.1706, 0.25, 0.9527], ["Ag", "2e", 0.6673, 0.25, 0.7111], ["Sb", "2e", 0.2297, 0.25, 0.4033], ["Sb", "2e", 0.2827, 0.25, 0.7448], ["Sb", "2e", 0.7762, 0.25, 0.9305]], "relaxed_in": "r²SCAN+rVV10", "starting_structure": "a calculated one from the Alexandria database"}, "values": {"mean_charges_e": {"Sr": 1.38, "Ag": -0.24, "Sb": -1.14}, "charges_of_unlike_sites_e": {"Ag1": -0.18, "Ag2": -0.31, "Ag3": -0.23, "Sb1": -1.04, "Sb2": -1.24, "Sb3": -1.13}, "mean_basin_volumes_Å3": {"Sr": 19.8, "Ag": 23.9, "Sb": 36.9}}, "ground_state": {"method": "r²SCAN+rVV10", "program": "our DFT code", "energy_above_hull_meV_per_atom": 44, "magnetic_order": "none"}, "notes_on_the_results": {"notes": ["The remaining notes are on the crystal's structure and ground state.", "The crystal lies 44 meV per atom above another structure of this formula, one built by analogy with a form of CaAgSb, in space group P6_3/mmc.", "In r²SCAN+rVV10, a gap as narrow as this crystal's is often half the real one, or less."]}, "run_times": {"this_property": ["Our DFT code, r²SCAN+rVV10 single point with Bader charges (18 atoms, 96 k-points): 22 s on 16 vCPUs (Intel Xeon)."]}}